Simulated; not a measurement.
{"formula": "SrGe2P2", "space_group": "P4_2mc", "property": "point defect", "of": {"defect": "S on P's site"}, "method": {"name": "HSE06 supercell at one k-point, with the atoms held where r²SCAN left them after a search in PBEsol, and corrected for its size", "program": "VASP 6.6.1, with our DFT code for the band gap and the permittivities, and pydefect 0.10.1 for the correction"}, "notes": ["Charges from +3 to −1 were calculated, in a supercell of 60 atoms whose images lie 10.7 Å apart. There, at one mean-value k-point, away from Γ, VASP relaxed 15 defect structures with PBEsol, and then, with r²SCAN, the best at each charge that the defect held. A relaxation stops, often at its first step in the second functional, once it is predicted to gain under 4 meV more in the first or 8 meV in the second, and that gain is counted. One that runs out of steps may have up to 50 meV left. The size correction (after Kumagai and Oba) uses a static permittivity of 17 to 21 by axis.", "Only the nearest neighbours are listed, so longer bonds may be left out.", "A shallow level's depth isn't the hybrid's own, since the model takes its mass and permittivity from the study in r²SCAN."], "caution": "Some of these results are doubtful; see the notes after them.", "values": {"host_band_gap_eV": 1.12, "stable_charges": [1, 0], "transition_levels": [{"charges": "+1/0", "above_valence_band_eV": 1.11, "below_conduction_band_eV": 0.01, "kind": "shallow donor"}]}, "structure": {"cell": {"a": 7.532, "c": 8.321}, "sites": [["Sr", "2a", 0, 0, 0], ["Sr", "2c", 0, 0.5, 0.0297], ["Ge", "4e", 0.1655, 0.5, 0.6195], ["Ge", "4e", 0.3301, 0.5, 0.3674], ["P", "8f", 0.2302, 0.2433, 0.7603]], "relaxed_in": "r²SCAN", "starting_structure": "a guess, made by putting other elements into another crystal's structure, and relaxing or resizing it with learned potentials"}, "ground_state": {"method": "r²SCAN", "program": "our DFT code", "energy_above_hull_meV_per_atom": 21, "magnetic_order": "none"}, "notes_on_the_results": {"notes": ["VASP then ran HSE06 on three of the defect's structures and on the perfect cell, with the atoms held. Those are the states that were stable in r²SCAN or might become so, and the hybrid hasn't tested any other charge. The valence-band top is the perfect cell's highest level, moved by r²SCAN's step from its k-point to the true top, and the gap of 1.1 eV is HSE06's by our DFT code.", "As the Fermi level rises through the gap, the defect's charge goes from +1 to 0. (+1/0) is shallow: no deeper state of its electron was found, and a hydrogen-like model with a calculated band mass of 0.35 free-electron masses binds it by roughly 0.013 eV. No negative state was found to be stable in the gap (though the crossing (+1/−1) lies only 0.01 eV inside the conduction band).", "Counting from the valence-band top, the study from r²SCAN's energies, in the same gap, has (+1/0) shallow, about 0.013 eV from the conduction-band bottom by a hydrogen-like model.", "At a charge of +1, it has 2 Ge at 2.34 Å, where P had 2 Ge at 2.31 Å.", "In HSE06 some of the charge is in a band at a charge of 0, so that state is left out.", "At a charge of −1 the extra electrons spread widely from each of the search's usual starting structures that settled in PBEsol, whose conduction band lies too low. So three distorted starting structures were relaxed again at a k-point where that band lies 0.37 eV higher. The lowest structure that kept those electrons localised wasn't the best at that charge back at the usual k-point. A DX centre isn't ruled out.", "These further numbers aren't settled. A state at a charge of 0 isn't counted, since some of the charge is in a band. If it is counted, then by HSE06's own states, at +1, 0 and −1, (+1/0) lies 0.05 eV below the conduction-band bottom. The energy of so spread an electron depends on the cell. At its one k-point, the perfect crystal's lowest empty level lies 0.18 eV above the conduction-band bottom, and the electron gains up to 0.09 eV by exchange with itself.", "The remaining notes are on the crystal's structure and ground state.", "At its size, the gap in r²SCAN is typically 20 to 40% too narrow, by our tests, and can be under half the real one."], "on_the_method": {"known_error": "Twenty donors' levels were 0.13 eV from measured ones on average, but the eight deeper than 0.1 eV were 0.3 off and the worst 1.2."}}, "run_times": {"this_property": ["Our DFT code, r²SCAN single point (20 atoms, 3×3×3 k-mesh): 15 s on 4 vCPUs (AMD EPYC).", "Our DFT code, HSE06 single point with band energies (20 atoms, 32 k-points, bands at 2 k-points): 2.7 min on 16 vCPUs (AMD EPYC).", "Our DFT code, r²SCAN single point with band energies (20 atoms, 54 k-points, bands at 4 k-points): 21 s on 4 vCPUs (AMD EPYC).", "Our DFT code, r²SCAN DFPT Γ-point phonons, permittivity and Born charges with their ground state (20 atoms, 48 k-points, 6×6×6 k-mesh for the density and further k-points of its own for the field's response): 3.0 min on 16 vCPUs (Intel Xeon).", "pydefect, finite-size charge corrections, 17 runs: 2 to 3 s each on 4 vCPUs, summing to 45 s.", "Its runs, timed or not, include those on the perfect crystal, and the semilocal search for the defect's structures."]}}